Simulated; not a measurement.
{"formula": "KPrTe4", "space_group": "P4/nbm", "property": "lattice thermal conductivity", "of": {"temperature_K": 300}, "method": {"name": "the phonons' Boltzmann equation with three-phonon, four-phonon and isotope scattering, and wave-like tunnelling between branches, on forces from r²SCAN+rVV10", "program": "Our DFT code, phono3py 4.13 and FourPhonon 1.3, with our own scripts for the force constants", "known_error": "In our test of r²SCAN near 300 K on 44 crystals that are bonded in three dimensions, it lay typically 13% above single crystals' measured values and 50% above polycrystals', and one in ten was off by a factor of 2."}, "notes": ["The conductivity is a mean over directions, for the perfect lattice as it is at 0 K, whether or not that survives to this temperature.", "The force constants were fitted to the forces in 76 randomly displaced supercells, with Born charges found by perturbation theory in our DFT code with r²SCAN.", "The strongest bonds set the cubic forces' share, which says little of a loosely held atom.", "The carriers' medians are weighted by the heat that each mode carries, and that of the free path needn't be the product of the other two. These medians follow whichever modes still carry the heat, so more scattering can raise them.", "The carriers' speed along a direction is only its part that way, and the figures that name no direction are of the mean.", "Branches are counted from the lowest at each wavevector.", "The phonons' mesh has 567 wavevectors, and a listed mode's share of the heat is that of all its equivalent wavevectors together. The modes nearest Γ also stand for the longer waves that the mesh misses, so their shares, and those of the lowest frequencies, depend on the mesh.", "Tunnelling between branches is in the conductivity, and is left out of the shares of the heat and of the medians.", "The 4f levels of Pr, which scatter phonons and hold heat in a real crystal, are left out.", "Wavevectors q are in the reciprocal axes of the conventional cell.", "Our tests of these vibrations against measurement had no crystal with a partly filled 4f shell in the core.", "The values leave out spin–orbit coupling.", "The remaining notes are on the crystal's structure and ground state.", "Pr is calculated as trivalent, with its 4f electrons held in the core, so their moment and levels are left out. Its PAW file is pslibrary's, regenerated with an added f projector that was set by agreement with VASP.", "Without spin–orbit coupling, a narrow gap in r²SCAN+rVV10 of a compound of Sb, Te, Hg or Tl can be too wide as well as too narrow.", "The ground state's values with spin–orbit coupling are our DFT code's without it, plus the changes that VASP finds in r²SCAN, since our DFT code can't add it with our PAW files that hold 4f electrons in the core."], "structure": {"origin_choice": 2, "cell": {"a": 6.946, "c": 8.707}, "sites": [["K", "2a", 0.25, 0.25, 0], ["Pr", "2b", 0.25, 0.25, 0.5], ["Te", "8m", 0.1078, 0.8922, 0.2789]], "relaxed_in": "r²SCAN+rVV10", "starting_structure": "a measured one from the Crystallography Open Database"}, "values": {"conductivity_W_per_m_K": 1.3, "conductivity_by_axis_W_per_m_K": {"a": 1.7, "b": 1.7, "c": 0.62}, "isotopically_pure_conductivity_W_per_m_K": 1.3, "conductivity_in_100_nm_grains_W_per_m_K": 1.0, "conductivity_by_axis_within_one_100_nm_grain_W_per_m_K": {"a": 1.3, "b": 1.3, "c": 0.46}, "frequency_below_which_heat_is_carried_in_100_nm_grains_cm-1": {"50%": 39, "90%": 84}, "percent_of_heat_by_the_lowest_three_branches_in_100_nm_grains": 61, "lattice_thermal_diffusivity_mm2_per_s": 1.1, "isochoric_heat_capacity_MJ_per_m3_K": 1.16, "heat_carriers": {"median_free_path_nm": 19, "median_speed_km_per_s": 1.6, "median_lifetime_ps": 11, "percent_of_heat_capacity_that_carries_half_the_heat": 1.3}, "heat_carriers_along_the_best_direction": {"median_speed_km_per_s": 1.4, "median_lifetime_ps": 10, "percent_of_heat_capacity_that_carries_half_the_heat": 0.84}, "heat_carriers_along_the_worst_direction": {"median_speed_km_per_s": 0.98, "median_lifetime_ps": 16, "percent_of_heat_capacity_that_carries_half_the_heat": 0.3}, "frequency_below_which_heat_is_carried_cm-1": {"50%": 32, "90%": 77}, "percent_of_heat_by_frequency_cm-1": {"0 to 20": 27, "20 to 30": 19, "30 to 40": 16, "40 to 50": 15, "50 to 60": 6, "60 to 70": 4, "70 to 80": 4, "80 to 90": 3, "90 to 100": 2, "over 100": 3}, "percent_of_heat_by_branch": {"1": 20, "2": 26, "3": 24, "4": 5, "5": 4, "6": 2, "7 to 36": 19}, "modes_that_carry_the_most_heat": [{"branch": 3, "at": "q = (1/9, 0, 0)", "equivalent_wavevectors": 4, "frequency_cm-1": 18, "speed_km_per_s": 3.3, "lifetime_ps": 58, "percent_of_heat": 6.7}, {"branch": 3, "at": "q = (1/9, 1/9, 0)", "equivalent_wavevectors": 4, "frequency_cm-1": 30, "speed_km_per_s": 3.7, "lifetime_ps": 30, "percent_of_heat": 3.6}, {"branch": 1, "at": "q = (1/9, 0, 1/7)", "equivalent_wavevectors": 8, "frequency_cm-1": 13, "speed_km_per_s": 1.6, "lifetime_ps": 64, "percent_of_heat": 3.0}, {"branch": 2, "at": "q = (1/9, 0, 1/7)", "equivalent_wavevectors": 8, "frequency_cm-1": 17, "speed_km_per_s": 2.3, "lifetime_ps": 30, "percent_of_heat": 3.0}, {"branch": 2, "at": "q = (1/9, 0, 0)", "equivalent_wavevectors": 4, "frequency_cm-1": 14, "speed_km_per_s": 2.6, "lifetime_ps": 42, "percent_of_heat": 3.0}, {"branch": 3, "at": "q = (1/9, 0, 1/7)", "equivalent_wavevectors": 8, "frequency_cm-1": 22, "speed_km_per_s": 2.8, "lifetime_ps": 15, "percent_of_heat": 2.2}, {"branch": 2, "at": "q = (2/9, 1/9, 0)", "equivalent_wavevectors": 8, "frequency_cm-1": 23, "speed_km_per_s": 2.5, "lifetime_ps": 24, "percent_of_heat": 2.1}, {"branch": 3, "at": "q = (1/9, 1/9, 1/7)", "equivalent_wavevectors": 8, "frequency_cm-1": 31, "speed_km_per_s": 3.3, "lifetime_ps": 11, "percent_of_heat": 1.9}], "heat_capacity_weighted_anharmonic_linewidth_percent_of_frequency": 2.5, "cubic_forces_at_classical_thermal_displacements_percent_of_harmonic": 22, "four_phonon_percent_of_heat_carrying_phonons_scattering": 6, "tunnelling_percent_of_conductivity": 8}, "ground_state": {"method": "r²SCAN+rVV10", "program": "our DFT code", "energy_above_hull_meV_per_atom": 0, "magnetic_order_without_4f_moments": "none"}, "notes_on_the_results": {"notes": ["The conductivity would be 6% higher without four-phonon scattering, and unchanged in the relaxation-time approximation.", "Our own correction for the longest sound waves, which phono3py's mesh samples poorly, gives 12% of the conductivity.", "The grains' walls are taken to scatter every phonon. The conductivity in grains includes 0.11 W/(m K) of tunnelling, which was calculated again with the walls' scattering added to the modes' widths. The values by axis within one grain include tunnelling.", "Tunnelling isn't calculated again for the mean values without four-phonon scattering and with one isotope of each element, but is held at 0.11 W/(m K).", "By the fitted force constants, the lowest optical mode at Γ is 34 cm⁻¹, with 73% of its kinetic energy on Te and 25% on Pr; and the lowest mode of the waves that double the cell, at Z, is 23 cm⁻¹, moving the atoms mostly perpendicular to c, with 77% of its kinetic energy on Te and 23% on Pr. Under 40 cm⁻¹ the fit can be off by tens of cm⁻¹, and can hide a weak instability. A mode can be low because its atoms are heavy, so these shares needn't show which atom is held most loosely.", "A separate calculation of its harmonic spectrum, by frozen waves, found no imaginary mode at its own wavevectors."]}, "run_times": {"this_property": ["Drawing of randomly displaced supercells: 1 s on 4 vCPUs (AMD EPYC).", "Our DFT code, r²SCAN+rVV10 single point, 80 runs: from 20 s (36 atoms, 18 k-points) to 86 s (60 atoms, 18 k-points) on 16 vCPUs (AMD EPYC), summing to 62 min.", "Our DFT code, r²SCAN DFPT permittivity and Born charges with their ground state (12 atoms, 64 k-points, 240-point k-mesh for the field's response in a reduced basis): 5.8 min on 16 vCPUs (AMD EPYC).", "phono3py and FourPhonon, phonon Boltzmann transport with three-phonon scattering and randomly sampled four-phonon processes, after a fit of force constants to given forces (12 atoms, 567 three-phonon q-points): 2.1 min on 16 vCPUs (AMD EPYC).", "Together these used 19 vCPU-hours."]}}